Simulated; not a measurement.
{"formula": "Ca3Ni7Pt2", "space_group": "R-3m", "property": "orbital make-up of the electronic states", "method": {"name": "r²SCAN, with Löwdin's projections of the states", "program": "our DFT code", "known_error": "In our tests on 61 crystals, our DFT code and VASP agreed within 0.05 eV on a centre and 1 point on a share nine times in ten, but another choice of orbitals often changes a share by 10 to 60% of itself, and typically moves a centre by 0.1 eV, or by 0.3 for an early metal's d and 0.7 for a metal's p."}, "notes": ["Our DFT code projects the states on free atoms' orbitals, made orthogonal by Löwdin's method, and our own script averages over energy, so counts and shares are approximate.", "A shell's centre is the mean energy of the middle 80% of its filled states, over all its element's atoms, and its marks are the means around their 10% and 90% points. Its count includes its share of the bonds, so a formally empty shell has one too.", "Energies are from the Fermi level, and states are counted down to −12 eV. A shell may have gaps between its marks, so its centre is a mean and needn't be a level. Weight in a distant band can pull a mark far out, and the centre too.", "Densities of states are of both spins, and are converged to about 5%, except beside narrow peaks and in dips. Those at the Fermi level are averaged over about 0.1 eV, so beside a steep edge they take in its tail.", "The rest of the states lies in shells that aren't named, such as most elements' outer s, or in no orbital, as between the atoms. Most metals' empty p shells aren't projected on, so their neighbours' counts and shares take in part of that weight.", "The empty d shell of Ca is projected on for the shares, and not for the counts.", "The d shell of Ca is wide enough to take in part of the neighbours' states, so its weight at the Fermi level can be too high.", "These states are calculated without spin–orbit coupling, which would split Pt 5d.", "The remaining notes are on the crystal's structure and ground state.", "r²SCAN can give a metal moments that are too large, or that the real one lacks, and can choose the wrong order."], "values": {"filled_shells": {"Ni 3d": {"electrons_per_atom": 8.9, "centre_eV": -1.69, "lower_mark_eV": -3.2, "upper_mark_eV": -0.6}, "Pt 5d": {"electrons_per_atom": 9.2, "centre_eV": -3.31, "lower_mark_eV": -4.9, "upper_mark_eV": -0.8}}, "states_at_the_fermi_level_per_eV_per_atom": 0.61, "mean_states_per_eV_per_atom_in_ranges_from_the_fermi_level": {"−1.5 to 0 eV": 1.9, "−0.3 to 0 eV": 0.81, "0 to 0.3 eV": 0.57, "0 to 1.5 eV": 0.49}, "shares_at_the_fermi_level_percent": {"Ni 3d": 68, "Pt 5d": 10, "Ca 3d": 6, "the rest": 16}, "states_at_the_fermi_level_per_eV_per_atom_of_its_element": {"Ca 3d": 0.14, "Ni 3d": 0.7, "Pt 5d": 0.36}}, "structure": {"cell": {"a": 5.047, "c": 24.769}, "sites": [["Ca", "3a", 0, 0, 0], ["Ca", "6c", 0, 0, 0.1405], ["Ni", "3b", 0, 0, 0.5], ["Ni", "18h", 0.1647, 0.8353, 0.4179], ["Pt", "6c", 0, 0, 0.3315]], "relaxed_in": "r²SCAN", "starting_structure": "a calculated one from the Open Quantum Materials Database"}, "ground_state": {"method": "r²SCAN", "program": "our DFT code", "energy_above_hull_meV_per_atom": 118, "magnetic_order": "ferromagnetic"}, "notes_on_the_results": {"notes": ["Within 1.5 eV of the Fermi level the density of states, per eV and atom and averaged over about 0.1 eV, is highest (2.81) at −1.15 eV. It stays above half of that from −2.83 to −0.38 eV, which reaches beyond those 1.5 eV. Within 1.5 eV of the Fermi level it is lowest (0.33) at +0.95 eV."]}, "run_times": {"this_property": ["Our DFT code, r²SCAN single point with density of states, 2 runs (12 atoms, 8×8×8 k-mesh, 15×15×15 k-mesh for the density of states, spin-polarised): 2.4 to 3.0 min each on 16 vCPUs (Intel Xeon).", "Of these, the runs added for the analysis of the shells (methods run: r²SCAN) used 49 vCPU-minutes.", "Of these, the runs added for the analysis of the Fermi level (methods run: r²SCAN) used 38 vCPU-minutes.", "A calculation may also rest on runs that weren't added for it."]}}